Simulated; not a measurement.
{"material": "amorphous SiO₂/largely crystalline HfO₂ with an oxide layer of 50% Dy and 50% Lu", "family": "dipole layers between amorphous silica and largely crystalline hafnia", "design": {"dopant": "Lu", "codopant": "Dy", "share": 50}, "added_cations_1e14_per_cm2": {"Dy": 3.63, "Lu": 3.63}, "method": "Learned potentials made this structure. NEP89 quenched the two films, and PET-MAD relaxed them, and then, with every mass set to 25 u, melted the middle of the stack at 5000 K, held it at 3200 K for 4.5 ps, cooled it to 1400 K in 9 ps and then to 100 K, and relaxed it. r²SCAN in our DFT code at 500 eV (PAW, Γ point, dipole correction) then relaxed it for up to 12 steps, towards 0.12 eV/Å. Atoms tagged 0 stayed where the potentials put them, and those tagged 2 moved as one body. The undoped stacks' and crystalline oxides' values were calculated beforehand in our DFT code, with the same PAW files. A threshold shift is the vacuum step of a blank, which is the same stack with a layer of HfO₂, less this stack's. The learned potential is poor for open 4f shells, so it melted Y in place of Dy, and only the DFT relaxation tells the two apart. There Dy is trivalent, with its 4f electrons held in the core, so their levels are left out of the gap.", "check_against_measurements": "This method missed its check: for six elements, differences between mean shifts were 0.32 V off, where 0.25 was allowed and predicting no change gives 0.44. That supports a large change's direction, and not its size. The other quantities are unchecked. Measured with Dy alone, in other stacks: about −0.25 V from a 1 nm cap, of which an unknown share reached the interface (Van Elshocht et al., Journal of Vacuum Science and Technology B 27, 209, 2009). No measured shift was compared for Lu.", "limits": "There is no silicon channel, gate metal or fixed charge, and the layer was put at the interface by hand. The potentials have no explicit long-range electrostatics. PET-MAD's energies favour large dipoles more than r²SCAN's do, so it probably exaggerates differences between layers. The slab's free faces can set its gap. The melt's height is fixed by an assumed volume for each oxide, which the added thickness mostly repeats.", "note": "This is one small glass. Its step scatters from glass to glass by 0.6 to 1.2 V, depending on the layer, so only the mean of many is a prediction. A state's shares are as our DFT code divides it among the atoms, and another division would give other shares.", "caution": "Some of these results are doubtful; see the notes after them.", "zero_of_the_shifts": "The blank only adds HfO₂ to HfO₂, which should shift nothing, yet its vacuum step lies 0.26 ± 0.05 V from that of the stack with no layer, for an unknown cause. So the zero of these shifts is unsure by about that much, and those from the blank were mostly more negative than the measured ones.", "threshold_shift_of_all_cells_V": {"mean": -0.386, "standard_error": 0.072, "cells": 128, "mean_from_the_stack_with_no_layer": -0.121}, "r2SCAN": {"vacuum_step_hafnia_less_silica_eV": 0.022, "slab_gap_eV": 3.431, "highest_filled_state_shares": {"Si": 0.0, "O": 0.95, "Hf": 0.05, "Dy": 0.0, "Lu": 0.0}, "lowest_empty_state_shares": {"Si": 0.09, "O": 0.6, "Hf": 0.01, "Dy": 0.14, "Lu": 0.16}, "threshold_shift_V": -1.939, "largest_force_left_eV_per_angstrom": 0.086, "dopants": {"Dy": {"effective_coordination_number": 5.81, "oxygen_bond_angstrom": 2.303, "share_of_its_oxygens_on_Si": 0.9, "share_of_its_oxygens_on_Hf": 0.33}, "Lu": {"effective_coordination_number": 4.23, "oxygen_bond_angstrom": 2.136, "share_of_its_oxygens_on_Si": 0.87, "share_of_its_oxygens_on_Hf": 0.07}}, "Si_O_Si_bridges": 34, "oxygens_on_one_Si": 28, "O_O_bonds": 0}, "structure_from_the_learned_potentials": {"cell_angstrom": [10.5, 10.5, 29.0], "elements": "Si Si O O Si O Si O O O O O Si O O O Si O O O O Si O O Si O O O O O Si O O O O O O Si O O Si O O O Si O O O O O O Si O Si O O O Si O Si Si O Si Si Si Si Si O Si O Si O O O O Hf O Hf O O Hf O O Hf Hf Hf O Hf Hf O Hf O O O O O O O O Hf Hf O O O Hf Hf O Hf O O O O O Hf O O Hf Hf O O O Hf O O O O O Hf O O O Hf Hf O O O O Hf Hf Hf O O O O Dy O Lu O O O O Dy Lu O O Dy O Dy O Lu O O Lu O", "tags": "11101100101010010100111100111001100011101110011100100000011110100000011022212222111112112111122221212221221222112112221111211121112221221121212111111111111111111111", "positions_angstrom": [[1.504, 4.369, 14.722], [9.836, 4.59, 11.335], [9.402, 7.965, 9.716], [8.092, 8.083, 7.631], [0.101, 2.43, 8.927], [3.693, 6.249, 11.595], [3.524, 4.917, 7.657], [3.116, 3.634, 6.712], [1.275, 7.562, 13.447], [4.098, 6.416, 5.165], [6.853, 7.522, 10.162], [0.769, 2.7, 5.736], [1.18, 0.243, 10.658], [2.774, 8.664, 6.135], [2.64, 6.227, 7.298], [7.571, 1.324, 9.57], [5.498, 5.743, 5.797], [10.466, 3.511, 10.187], [1.29, 6.825, 5.209], [4.812, 10.078, 5.729], [5.041, 10.205, 10.485], [5.188, 5.734, 12.073], [0.566, 5.673, 11.337], [2.722, 0.78, 10.333], [6.309, 0.128, 5.923], [5.06, 5.32, 7.304], [5.871, 6.931, 12.867], [3.533, 2.269, 14.278], [3.266, 4.567, 9.166], [6.863, 2.955, 7.366], [2.055, 2.389, 6.692], [4.973, 1.804, 8.933], [9.272, 7.153, 13.794], [10.346, 6.828, 7.55], [1.585, 2.335, 8.25], [8.13, 5.674, 8.644], [10.369, 10.259, 17.671], [9.587, 0.226, 12.723], [3.018, 10.084, 13.13], [6.619, 6.899, 5.741], [0.212, 1.304, 17.137], [0.099, 0.892, 9.575], [9.489, 3.898, 12.711], [3.594, 10.123, 8.164], [2.75, 7.057, 5.904], [6.053, 0.482, 13.249], [6.046, 5.145, 10.781], [7.208, 8.991, 14.566], [6.418, 1.572, 5.164], [9.166, 7.465, 5.309], [8.577, 5.632, 11.103], [3.431, 10.082, 6.558], [10.021, 4.987, 5.799], [7.791, 7.989, 6.024], [2.642, 0.963, 6.194], [6.151, 4.342, 5.19], [6.517, 0.387, 7.508], [0.196, 7.096, 14.601], [4.229, 1.28, 17.949], [4.11, 0.497, 9.403], [3.712, 3.554, 13.299], [9.66, 3.036, 7.719], [7.282, 5.988, 10.11], [9.029, 7.041, 8.47], [10.364, 6.546, 5.939], [6.956, 3.012, 5.733], [6.589, 1.735, 8.394], [8.534, 3.008, 5.337], [9.867, 3.431, 6.144], [10.177, 2.343, 18.198], [6.274, 10.366, 14.699], [7.341, 9.453, 5.471], [6.051, 7.401, 23.83], [8.443, 9.15, 21.823], [3.243, 0.4, 23.777], [3.446, 2.71, 16.685], [5.722, 2.15, 22.019], [9.86, 0.396, 22.308], [6.05, 0.401, 23.83], [3.194, 9.151, 21.82], [6.657, 4.487, 16.961], [1.99, 0.324, 19.802], [7.902, 4.1, 15.375], [5.975, 0.248, 17.464], [3.66, 5.4, 19.435], [7.194, 9.15, 23.407], [4.234, 7.33, 20.088], [8.669, 2.242, 19.552], [4.609, 7.4, 22.303], [3.562, 2.92, 11.806], [3.499, 9.206, 19.655], [7.222, 0.739, 15.746], [10.25, 9.93, 13.981], [5.722, 5.65, 22.018], [3.193, 2.151, 21.821], [0.801, 0.397, 23.833], [3.193, 5.653, 21.821], [2.56, 4.353, 15.887], [8.491, 3.901, 23.782], [8.611, 5.591, 19.584], [1.946, 5.647, 23.408], [6.05, 3.901, 23.832], [0.471, 9.149, 22.02], [6.72, 6.473, 16.362], [7.196, 5.649, 23.408], [1.946, 2.148, 23.408], [0.422, 5.526, 14.934], [7.195, 2.149, 23.408], [0.801, 3.898, 23.836], [3.241, 3.9, 23.776], [4.854, 9.1, 18.196], [1.954, 5.811, 18.577], [8.443, 2.151, 21.824], [9.122, 2.891, 14.425], [10.149, 7.644, 19.755], [3.243, 7.4, 23.779], [9.858, 7.398, 22.308], [4.61, 3.901, 22.304], [4.568, 0.362, 20.255], [4.426, 3.722, 20.248], [7.303, 9.071, 17.43], [6.11, 7.513, 18.071], [0.471, 5.648, 22.021], [5.064, 5.634, 18.048], [2.796, 3.377, 18.417], [7.158, 6.927, 19.546], [0.47, 2.148, 22.023], [0.353, 9.633, 19.564], [7.223, 1.328, 18.578], [1.748, 1.342, 16.536], [0.802, 7.398, 23.833], [1.947, 9.147, 23.407], [9.858, 3.898, 22.309], [5.309, 3.247, 16.402], [8.492, 7.4, 23.783], [8.492, 0.399, 23.781], [9.484, 5.878, 17.863], [0.592, 6.978, 17.98], [4.61, 0.402, 22.305], [3.372, 1.951, 19.718], [5.721, 9.151, 22.017], [9.627, 0.527, 20.218], [8.443, 5.652, 21.823], [9.612, 3.947, 20.27], [7.49, 9.592, 9.949], [4.975, 10.224, 15.639], [2.41, 4.594, 10.94], [1.313, 9.121, 10.926], [8.646, 1.405, 13.214], [5.019, 4.515, 13.213], [8.894, 9.71, 11.676], [8.88, 9.72, 15.981], [2.816, 8.219, 12.245], [9.808, 1.342, 15.768], [2.387, 4.551, 13.334], [1.601, 0.796, 14.358], [1.861, 8.557, 18.617], [10.046, 7.712, 11.722], [0.702, 2.976, 14.498], [4.376, 0.894, 12.256], [0.555, 0.863, 12.078], [0.16, 7.867, 16.027], [7.241, 6.932, 14.395], [7.554, 4.064, 18.708]]}, "structure_after_r2SCAN": {"cell_angstrom": [10.5, 10.5, 29.0], "elements": "Si Si O O Si O Si O O O O O Si O O O Si O O O O Si O O Si O O O O O Si O O O O O O Si O O Si O O O Si O O O O O O Si O Si O O O Si O Si Si O Si Si Si Si Si O Si O Si O O O O Hf O Hf O O Hf O O Hf Hf Hf O Hf Hf O Hf O O O O O O O O Hf Hf O O O Hf Hf O Hf O O O O O Hf O O Hf Hf O O O Hf O O O O O Hf O O O Hf Hf O O O O Hf Hf Hf O O O O Dy O Lu O O O O Dy Lu O O Dy O Dy O Lu O O Lu O", "tags": "11101100101010010100111100111001100011101110011100100000011110100000011022212222111112112111122221212221221222112112221111211121112221221121212111111111111111111111", "positions_angstrom": [[1.964, 4.436, 14.739], [10.053, 4.551, 11.382], [9.537, 7.984, 9.678], [8.092, 8.083, 7.631], [0.102, 2.429, 8.932], [4.19, 6.445, 11.714], [3.524, 4.917, 7.657], [3.116, 3.634, 6.712], [1.863, 7.692, 13.213], [4.098, 6.416, 5.165], [7.04, 7.556, 10.217], [0.769, 2.7, 5.736], [1.328, 0.33, 10.56], [2.774, 8.664, 6.135], [2.64, 6.227, 7.298], [7.58, 1.278, 9.566], [5.498, 5.743, 5.797], [10.376, 3.435, 10.197], [1.29, 6.825, 5.209], [4.812, 10.078, 5.729], [4.864, 10.084, 10.566], [5.645, 5.868, 12.246], [0.878, 5.529, 11.337], [2.769, 1.016, 10.228], [6.309, 0.128, 5.923], [5.06, 5.32, 7.304], [6.51, 6.976, 12.967], [4.138, 2.315, 14.274], [3.314, 4.585, 9.175], [6.863, 2.955, 7.366], [2.055, 2.389, 6.692], [5.024, 1.768, 9.002], [9.919, 7.283, 13.734], [10.346, 6.828, 7.55], [1.585, 2.335, 8.25], [8.13, 5.674, 8.644], [11.131, 10.338, 17.699], [10.006, 0.231, 12.728], [3.446, 10.279, 13.099], [6.619, 6.899, 5.741], [0.939, 1.367, 17.133], [0.12, 0.858, 9.541], [9.683, 3.963, 12.802], [3.594, 10.123, 8.164], [2.75, 7.057, 5.904], [6.607, 0.284, 13.102], [6.355, 5.141, 10.931], [7.925, 9.029, 14.601], [6.418, 1.572, 5.164], [9.166, 7.465, 5.309], [8.898, 5.715, 11.078], [3.431, 10.082, 6.558], [10.021, 4.987, 5.799], [7.791, 7.989, 6.024], [2.642, 0.963, 6.194], [6.151, 4.342, 5.19], [6.517, 0.387, 7.508], [0.888, 7.282, 14.47], [4.97, 1.41, 17.918], [4.106, 0.492, 9.426], [4.234, 3.633, 13.348], [9.66, 3.036, 7.719], [7.504, 6.018, 10.197], [9.029, 7.041, 8.47], [10.364, 6.546, 5.939], [6.956, 3.012, 5.733], [6.589, 1.735, 8.394], [8.534, 3.008, 5.337], [9.867, 3.431, 6.144], [10.944, 2.485, 18.126], [7.0, 10.402, 14.622], [7.341, 9.453, 5.471], [6.971, 7.607, 23.809], [9.363, 9.356, 21.802], [4.163, 0.606, 23.757], [4.118, 2.814, 16.69], [6.642, 2.357, 21.998], [10.78, 0.603, 22.287], [6.97, 0.607, 23.809], [4.114, 9.358, 21.8], [7.337, 4.652, 17.086], [2.828, 0.515, 19.83], [8.498, 4.251, 15.43], [6.749, 0.447, 17.413], [4.469, 5.619, 19.501], [8.115, 9.356, 23.387], [5.15, 7.547, 20.055], [9.492, 2.45, 19.531], [5.529, 7.607, 22.282], [4.158, 3.072, 11.818], [4.346, 9.434, 19.644], [7.977, 0.918, 15.541], [10.782, 10.004, 13.947], [6.642, 5.856, 21.997], [4.113, 2.358, 21.8], [1.721, 0.603, 23.813], [4.113, 5.86, 21.8], [3.039, 4.329, 15.878], [9.411, 4.108, 23.761], [9.545, 5.804, 19.565], [2.866, 5.854, 23.387], [6.97, 4.108, 23.811], [1.391, 9.355, 21.999], [7.53, 6.632, 16.47], [8.116, 5.856, 23.388], [2.866, 2.354, 23.387], [1.065, 5.731, 14.888], [8.115, 2.356, 23.388], [1.721, 4.105, 23.815], [4.162, 4.106, 23.756], [5.664, 9.309, 18.175], [2.842, 6.041, 18.502], [9.363, 2.358, 21.803], [9.5, 2.836, 14.517], [11.038, 7.78, 19.761], [4.163, 7.607, 23.758], [10.779, 7.604, 22.288], [5.53, 4.108, 22.283], [5.447, 0.576, 20.225], [5.283, 3.924, 20.215], [8.064, 9.29, 17.446], [6.913, 7.705, 18.153], [1.391, 5.855, 22.001], [5.87, 5.826, 18.113], [3.557, 3.519, 18.428], [8.078, 7.13, 19.533], [1.39, 2.355, 22.002], [1.19, 9.796, 19.608], [8.053, 1.584, 18.442], [2.445, 1.417, 16.476], [1.723, 7.604, 23.812], [2.868, 9.353, 23.386], [10.779, 4.104, 22.288], [5.955, 3.465, 16.432], [9.412, 7.607, 23.762], [9.412, 0.605, 23.76], [10.41, 6.073, 17.826], [1.479, 7.202, 17.908], [5.53, 0.608, 22.284], [4.209, 2.143, 19.724], [6.641, 9.357, 21.997], [10.499, 0.745, 20.191], [9.363, 5.859, 21.802], [10.513, 4.128, 20.23], [7.862, 9.579, 10.084], [5.754, 10.363, 15.634], [2.885, 4.791, 11.095], [1.605, 9.22, 10.774], [9.075, 1.423, 13.173], [5.46, 4.68, 13.394], [9.336, 9.663, 11.708], [9.618, 9.758, 15.995], [3.361, 8.56, 11.966], [10.511, 1.342, 15.771], [2.86, 4.55, 13.353], [2.032, 0.952, 14.329], [2.708, 8.765, 18.63], [10.529, 7.684, 11.607], [1.08, 3.104, 14.46], [4.909, 1.017, 12.301], [0.866, 0.943, 12.008], [0.948, 8.072, 15.897], [7.949, 6.918, 14.453], [8.401, 4.287, 18.75]]}, "notes_on_the_results": {"known_limit": "Where our DFT code holds a lanthanide's 4f shell in the core, it uses pslibrary's PAW files with an added f projector. That projector was set by agreement with VASP, so a repeat in VASP isn't wholly independent. "}, "run_times": ["melt and quench of 2 cells with the learned potential PET-MAD, 64 runs (164 atoms): 3,044 to 5,144 s each on 4 vCPUs (AMD EPYC).", "r²SCAN relaxation in our DFT code, 128 runs (164 atoms): 127 to 1,263 s each on 16 vCPUs (AMD EPYC, Intel Xeon).", "HSE06 single point in our DFT code, 4 runs (164 atoms): 567 to 900 s each on 16 vCPUs (AMD EPYC)."]}